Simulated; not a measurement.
{"formula": "Sr2HoNbO6", "space_group": "P2_1/c", "property": "Raman spectrum", "method": {"name": "harmonic modes at Γ, from force constants, Born charges and Raman tensors by perturbation theory in r²SCAN, with Placzek's formula for a powder's areas at 532 nm and 300 K, off resonance", "program": "Our DFT code, with our own scripts for the modes, their symmetries and their areas", "known_error": "In our tests on 40 insulators, half of 110 measured Raman lines were met within 1.4%, and nine in ten within 7%; the line of largest area was the one that is measured strongest in 8 of 10 crystals (whose spectra we took from memory), and no efficiency was set against a measured one."}, "notes": ["Strongest means of largest area. Widths aren't calculated, and a narrow line may stand taller.", "Only a few kinds of bond are examined in naming a mode's motion, so it may also stretch others.", "Our tests of these vibrations against measurement had no crystal with a partly filled 4f shell in the core.", "The remaining notes are on the crystal's structure and ground state.", "Ho is calculated as trivalent, with its 4f electrons held in the core, so their moment and levels are left out. Its PAW file is pslibrary's, regenerated with an added f projector that was set by agreement with VASP.", "The gap in r²SCAN is usually too narrow, but the 4f levels that are left out, above all Pr's and Tb's, can really lie inside a wide gap, and make the real one narrower still."], "structure": {"cell": {"a": 5.797, "b": 5.87, "c": 10.049, "beta": 125.04}, "sites": [["Sr", "4e", 0.2579, 0.0362, 0.7497], ["Ho", "2a", 0, 0, 0], ["Nb", "2d", 0.5, 0, 0.5], ["O", "4e", 0.1848, 0.0229, 0.2646], ["O", "4e", 0.2668, 0.6984, 0.0406], ["O", "4e", 0.3479, 0.2253, 0.0439]], "relaxed_in": "r²SCAN", "starting_structure": "a calculated one from the Open Quantum Materials Database"}, "values": {"lines_allowed_by_symmetry": 24, "strongest_line_cm-1": 788, "strongest_line_percent_of_area": 34, "strongest_line_efficiency_1e-9_per_cm_per_sr": 110, "total_efficiency_1e-9_per_cm_per_sr": 340, "lines": [{"frequency_cm-1": 104, "symmetry": "Ag", "area_percent_of_strongest": 3, "kinetic_energy_and_motion": "Sr 65%, O 35%"}, {"frequency_cm-1": 111, "symmetry": "Ag", "area_percent_of_strongest": 7, "kinetic_energy_and_motion": "Sr 75%, O 25%"}, {"frequency_cm-1": 118, "symmetry": "Bg", "area_percent_of_strongest": 4, "kinetic_energy_and_motion": "Sr 94%"}, {"frequency_cm-1": 127, "symmetry": "Ag", "area_percent_of_strongest": 11, "kinetic_energy_and_motion": "Sr 94%"}, {"frequency_cm-1": 141, "symmetry": "Bg", "area_percent_of_strongest": 12, "kinetic_energy_and_motion": "Sr 94%"}, {"frequency_cm-1": 152, "symmetry": "Bg", "area_percent_of_strongest": 4, "kinetic_energy_and_motion": "O 90%"}, {"frequency_cm-1": 154, "symmetry": "Bg", "area_percent_of_strongest": 8, "kinetic_energy_and_motion": "Sr 82%, O 18%"}, {"frequency_cm-1": 160, "symmetry": "Bg", "area_percent_of_strongest": 7, "kinetic_energy_and_motion": "O 91%"}, {"frequency_cm-1": 178, "symmetry": "Ag", "area_percent_of_strongest": 19, "kinetic_energy_and_motion": "Sr 58%, O 42%"}, {"frequency_cm-1": 230, "symmetry": "Ag", "area_percent_of_strongest": 4, "kinetic_energy_and_motion": "O 95%"}, {"frequency_cm-1": 269, "symmetry": "Ag", "area_percent_of_strongest": 9, "kinetic_energy_and_motion": "O 97%"}, {"frequency_cm-1": 282, "symmetry": "Bg", "area_percent_of_strongest": 1, "kinetic_energy_and_motion": "O 93%"}, {"frequency_cm-1": 341, "symmetry": "Ag", "area_percent_of_strongest": 8, "kinetic_energy_and_motion": "O 99%"}, {"frequency_cm-1": 370, "symmetry": "Bg", "area_percent_of_strongest": 3, "kinetic_energy_and_motion": "O 99%"}, {"frequency_cm-1": 402, "symmetry": "Bg", "area_percent_of_strongest": 15, "kinetic_energy_and_motion": "O 99%"}, {"frequency_cm-1": 414, "symmetry": "Ag", "area_percent_of_strongest": 16, "kinetic_energy_and_motion": "O 100%"}, {"frequency_cm-1": 420, "symmetry": "Ag", "area_percent_of_strongest": 35, "kinetic_energy_and_motion": "O 100%"}, {"frequency_cm-1": 447, "symmetry": "Bg", "area_percent_of_strongest": 7, "kinetic_energy_and_motion": "O 100%"}, {"frequency_cm-1": 547, "symmetry": "Ag", "area_percent_of_strongest": 7, "kinetic_energy_and_motion": "O 100%; stretches Nb–O"}, {"frequency_cm-1": 550, "symmetry": "Bg", "area_percent_of_strongest": 6, "kinetic_energy_and_motion": "O 100%; stretches Nb–O"}, {"frequency_cm-1": 556, "symmetry": "Ag", "area_percent_of_strongest": 10, "kinetic_energy_and_motion": "O 100%; stretches Nb–O"}, {"frequency_cm-1": 699, "symmetry": "Bg", "area_percent_of_strongest": "<1", "kinetic_energy_and_motion": "O 99%; stretches Nb–O"}, {"frequency_cm-1": 773, "symmetry": "Bg", "area_percent_of_strongest": "<1", "kinetic_energy_and_motion": "O 100%; stretches Nb–O"}, {"frequency_cm-1": 788, "symmetry": "Ag", "area_percent_of_strongest": 100, "kinetic_energy_and_motion": "O 100%; stretches Nb–O"}], "optical_modes_by_where_symmetry_allows_them": {"Raman": "12Ag + 12Bg", "infrared": "17Au + 16Bu"}, "mean_electronic_permittivity": 4.25}, "ground_state": {"method": "r²SCAN", "program": "our DFT code", "energy_above_hull_meV_per_atom": 0, "magnetic_order_without_4f_moments": "none"}, "notes_on_the_results": {"notes": ["In the vibration at 788 cm⁻¹, with the largest move of an atom taken as 0.1 Å, the first-order changes of length include +0.09 to +0.10 Å for Nb–O (2.00 Å long), −0.10 to −0.09 Å for Ho–O (2.23 Å long) and −0.02 to 0.00 Å for Sr–O (2.51 to 2.91 Å long, and changing most at 2.54).", "For the three strongest lines, the sites with at least 15% of the kinetic energy are: O2 (35%), O1 (34%) and O3 (31%) in the Ag line at 788 cm⁻¹; O1 (55%), O2 (23%) and O3 (21%) in the Ag line at 420 cm⁻¹; Sr (58%), O2 (19%) and O3 (18%) in the Ag line at 178 cm⁻¹. An element's sites are numbered in the structure's order.", "A separate calculation of its harmonic spectrum, by frozen waves, found no imaginary mode at its own wavevectors."]}, "run_times": {"this_property": ["Our DFT code, r²SCAN DFPT Γ-point phonons, permittivity and Born charges with their ground state (20 atoms, 36 k-points, 144-point k-mesh for the field's response in a reduced basis): 9.0 min on 16 vCPUs (AMD EPYC).", "Our DFT code, r²SCAN DFPT Raman tensors and χ⁽²⁾ with their ground state (20 atoms, 18 k-points, 144-point k-mesh for the field's response in a reduced basis): 16 min on 16 vCPUs (AMD EPYC).", "Together these used 6.6 vCPU-hours."]}}